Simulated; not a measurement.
{"material": "amorphous SiO₂/largely crystalline HfO₂ with an oxide layer of 75% Pr and 25% Ba", "family": "dipole layers between amorphous silica and largely crystalline hafnia", "design": {"dopant": "Ba", "codopant": "Pr", "share": 75}, "added_cations_1e14_per_cm2": {"Ba": 1.81, "Pr": 5.44}, "method": "Learned potentials made this structure. NEP89 quenched the two films, and PET-MAD relaxed them, and then, with every mass set to 25 u, melted the middle of the stack at 5000 K, held it at 3200 K for 4.5 ps, cooled it to 1400 K in 9 ps and then to 100 K, and relaxed it. r²SCAN in our DFT code at 500 eV (PAW, Γ point, dipole correction) then relaxed it for up to 12 steps, towards 0.12 eV/Å. Atoms tagged 0 stayed where the potentials put them, and those tagged 2 moved as one body. The undoped stacks' and crystalline oxides' values were calculated beforehand in our DFT code, with the same PAW files. A threshold shift is the vacuum step of a blank, which is the same stack with a layer of HfO₂, less this stack's. The learned potential is poor for open 4f shells, so it melted La in place of Pr, and only the DFT relaxation tells the two apart. There Pr is trivalent, with its 4f electrons held in the core, so their levels are left out of the gap.", "check_against_measurements": "This method missed its check: for six elements, differences between mean shifts were 0.32 V off, where 0.25 was allowed and predicting no change gives 0.44. That supports a large change's direction, and not its size. The other quantities are unchecked. No measured shift was compared for Ba. No measured shift was compared for Pr.", "limits": "There is no silicon channel, gate metal or fixed charge, and the layer was put at the interface by hand. The potentials have no explicit long-range electrostatics. PET-MAD's energies favour large dipoles more than r²SCAN's do, so it probably exaggerates differences between layers. The slab's free faces can set its gap. The melt's height is fixed by an assumed volume for each oxide, which the added thickness mostly repeats.", "note": "This is one small glass. Its step scatters from glass to glass by 0.6 to 1.2 V, depending on the layer, so only the mean of many is a prediction. A state's shares are as our DFT code divides it among the atoms, and another division would give other shares.", "caution": "Some of these results are doubtful; see the notes after them.", "zero_of_the_shifts": "The blank only adds HfO₂ to HfO₂, which should shift nothing, yet its vacuum step lies 0.26 ± 0.05 V from that of the stack with no layer, for an unknown cause. So the zero of these shifts is unsure by about that much, and those from the blank were mostly more negative than the measured ones.", "threshold_shift_of_all_cells_V": {"mean": -0.905, "standard_error": 0.081, "cells": 128, "mean_from_the_stack_with_no_layer": -0.641}, "r2SCAN": {"vacuum_step_hafnia_less_silica_eV": -0.32, "slab_gap_eV": 4.091, "highest_filled_state_shares": {"O": 0.95, "Si": 0.01, "Hf": 0.02, "Pr": 0.02, "Ba": 0.0}, "lowest_empty_state_shares": {"O": 0.42, "Si": 0.08, "Hf": 0.01, "Pr": 0.47, "Ba": 0.02}, "threshold_shift_V": -1.251, "largest_force_left_eV_per_angstrom": 1.203, "dopants": {"Ba": {"effective_coordination_number": 6.53, "oxygen_bond_angstrom": 2.811, "share_of_its_oxygens_on_Si": 0.53, "share_of_its_oxygens_on_Hf": 0.6}, "Pr": {"effective_coordination_number": 5.43, "oxygen_bond_angstrom": 2.403, "share_of_its_oxygens_on_Si": 0.42, "share_of_its_oxygens_on_Hf": 0.62}}, "Si_O_Si_bridges": 42, "oxygens_on_one_Si": 12, "O_O_bonds": 0}, "structure_from_the_learned_potentials": {"cell_angstrom": [10.5, 10.5, 30.0], "elements": "O Si Si O O Si Si O O Si O O O O O O Si Si O O O O O Si O O O O O Si O O Si Si Si O O O O O Si O Si O O Si O Si O O O O O O Si Si Si O Si O Si O O O O O Si Si Si O O O O O O O Hf O O Hf Hf O Hf O Hf O O Hf O O O Hf O O Hf O Hf O O Hf O O O O Hf O O O Hf Hf O O O Hf O Hf O Hf O O O Hf O Hf O Hf O O O Hf O O Hf O O Hf O Hf O O O Hf O O Pr O O Pr O Ba Pr O O Ba O Pr Pr O O O O O Pr", "tags": "0111011010010010000011001111000001011000110100110100011000110100110110001221211212112121121222211112112222122112222121112112211212111221221121221111111111111111111", "positions_angstrom": [[3.617, 1.126, 7.619], [9.902, 9.316, 13.435], [7.433, 0.377, 11.993], [8.022, 0.708, 10.514], [2.63, 7.328, 5.792], [7.166, 5.586, 11.804], [0.929, 2.821, 10.509], [6.095, 4.151, 6.03], [7.693, 6.437, 13.023], [1.507, 3.139, 6.415], [9.418, 0.23, 6.246], [1.88, 8.119, 10.248], [2.141, 4.634, 6.176], [0.182, 6.115, 6.238], [6.008, 2.805, 10.39], [10.441, 2.784, 6.083], [6.279, 2.517, 6.22], [1.749, 6.162, 6.568], [7.219, 9.412, 7.098], [8.988, 1.961, 8.169], [3.578, 10.136, 13.108], [6.098, 9.984, 11.9], [2.459, 2.173, 5.518], [8.832, 9.543, 7.199], [6.224, 4.379, 12.405], [4.469, 8.163, 11.437], [0.086, 6.373, 11.177], [2.026, 6.883, 12.703], [9.32, 8.074, 6.803], [2.61, 7.685, 8.888], [4.846, 8.746, 6.559], [6.202, 2.205, 7.819], [6.778, 5.261, 7.02], [7.624, 3.836, 15.784], [9.443, 6.507, 7.174], [10.446, 1.523, 10.304], [6.895, 1.784, 12.637], [1.699, 2.822, 8.01], [9.465, 6.393, 8.806], [7.808, 2.2, 5.768], [1.105, 7.604, 11.592], [6.082, 6.284, 10.784], [3.26, 8.761, 6.336], [0.184, 4.122, 9.798], [5.09, 1.649, 5.503], [9.194, 1.832, 6.544], [2.435, 2.118, 10.146], [4.832, 9.259, 12.649], [9.324, 9.931, 8.698], [8.421, 5.011, 10.898], [3.969, 6.852, 9.202], [2.619, 8.9, 7.814], [6.53, 4.688, 8.52], [0.236, 8.873, 12.088], [5.822, 2.835, 12.023], [3.077, 2.262, 8.646], [6.088, 8.315, 7.465], [6.265, 6.781, 6.975], [9.787, 5.458, 10.107], [0.261, 10.46, 14.185], [3.602, 1.123, 5.988], [4.294, 2.727, 12.506], [8.343, 5.433, 6.675], [1.749, 6.509, 8.176], [6.008, 3.726, 15.524], [8.092, 5.399, 16.06], [5.746, 3.326, 8.897], [9.203, 0.91, 9.426], [5.174, 7.459, 10.168], [5.972, 8.356, 9.098], [3.092, 10.142, 5.486], [4.138, 3.494, 8.746], [6.51, 2.642, 20.779], [0.34, 7.918, 22.491], [0.388, 9.67, 24.446], [6.817, 9.688, 20.924], [1.754, 9.668, 22.971], [5.318, 6.592, 15.913], [6.848, 8.19, 18.697], [7.003, 2.661, 22.989], [0.183, 7.984, 20.234], [5.592, 0.916, 22.501], [8.02, 2.638, 19.074], [4.025, 1.237, 19.215], [9.595, 4.412, 24.081], [4.373, 9.43, 20.193], [8.447, 9.665, 24.511], [2.699, 6.001, 19.117], [1.407, 4.413, 18.76], [8.114, 4.411, 22.703], [7.836, 2.68, 16.963], [7.003, 6.162, 22.989], [3.19, 9.666, 24.505], [8.449, 6.165, 24.511], [1.754, 2.667, 22.968], [6.82, 6.183, 20.86], [0.074, 4.369, 20.341], [4.52, 6.471, 19.818], [9.377, 1.06, 18.515], [7.006, 9.663, 22.985], [9.595, 8.098, 18.424], [1.548, 9.769, 20.78], [5.633, 2.661, 24.462], [5.588, 4.411, 22.503], [1.753, 6.168, 22.971], [2.869, 7.918, 22.687], [6.621, 4.264, 18.766], [8.118, 7.913, 22.698], [9.593, 7.914, 24.081], [5.561, 4.591, 20.373], [9.385, 2.575, 20.657], [5.589, 7.907, 22.502], [8.448, 2.661, 24.514], [9.595, 0.915, 24.08], [5.634, 6.16, 24.462], [2.802, 9.826, 18.994], [0.338, 4.416, 22.49], [5.568, 0.73, 20.412], [9.55, 8.032, 14.326], [1.505, 0.919, 18.665], [0.39, 2.667, 24.447], [2.623, 2.72, 18.811], [3.752, 4.088, 19.783], [4.336, 4.415, 24.083], [5.633, 9.664, 24.452], [5.788, 7.957, 20.366], [1.88, 7.935, 18.949], [2.872, 0.916, 22.685], [6.801, 0.818, 18.841], [4.336, 7.914, 24.083], [1.588, 6.102, 20.845], [9.315, 4.148, 18.733], [0.122, 0.925, 20.302], [2.868, 4.42, 22.687], [0.389, 6.165, 24.448], [8.297, 9.686, 18.499], [0.342, 0.921, 22.489], [4.338, 0.914, 24.082], [1.497, 2.63, 20.744], [9.521, 9.699, 20.36], [8.12, 0.914, 22.694], [4.338, 4.758, 16.092], [3.191, 2.666, 24.498], [3.191, 6.168, 24.502], [3.48, 7.902, 15.608], [3.098, 6.06, 17.136], [8.019, 9.866, 16.535], [8.21, 6.139, 18.451], [3.61, 3.115, 17.085], [10.103, 5.208, 13.913], [3.393, 4.946, 12.327], [1.044, 2.397, 15.072], [9.643, 6.221, 20.336], [5.465, 1.136, 16.644], [1.263, 3.342, 12.02], [9.739, 1.407, 15.918], [7.296, 7.678, 15.053], [5.331, 8.502, 14.005], [3.6, 9.534, 17.152], [3.299, 4.964, 14.446], [8.648, 3.245, 14.671], [8.501, 10.111, 12.945], [2.047, 1.439, 13.439]]}, "structure_after_r2SCAN": {"cell_angstrom": [10.5, 10.5, 30.0], "elements": "O Si Si O O Si Si O O Si O O O O O O Si Si O O O O O Si O O O O O Si O O Si Si Si O O O O O Si O Si O O Si O Si O O O O O O Si Si Si O Si O Si O O O O O Si Si Si O O O O O O O Hf O O Hf Hf O Hf O Hf O O Hf O O O Hf O O Hf O Hf O O Hf O O O O Hf O O O Hf Hf O O O Hf O Hf O Hf O O O Hf O Hf O Hf O O O Hf O O Hf O O Hf O Hf O O O Hf O O Pr O O Pr O Ba Pr O O Ba O Pr Pr O O O O O Pr", "tags": "0111011010010010000011001111000001011000110100110100011000110100110110001221211212112121121222211112112222122112222121112112211212111221221121221111111111111111111", "positions_angstrom": [[3.617, 1.126, 7.619], [9.908, 9.451, 13.209], [7.398, 0.45, 11.87], [8.03, 0.854, 10.45], [2.63, 7.328, 5.792], [7.194, 5.692, 11.642], [0.948, 2.75, 10.542], [6.095, 4.151, 6.03], [7.562, 6.882, 12.6], [1.507, 3.139, 6.415], [9.418, 0.23, 6.246], [1.934, 8.168, 10.241], [2.141, 4.634, 6.176], [0.182, 6.115, 6.238], [6.009, 2.799, 10.38], [10.441, 2.784, 6.083], [6.279, 2.517, 6.22], [1.749, 6.162, 6.568], [7.219, 9.412, 7.098], [8.988, 1.961, 8.169], [3.506, 10.28, 12.824], [6.001, 10.218, 11.548], [2.459, 2.173, 5.518], [8.832, 9.543, 7.199], [6.472, 4.405, 12.298], [4.529, 8.191, 11.404], [0.375, 6.261, 11.111], [2.113, 7.195, 12.767], [9.32, 8.074, 6.803], [2.61, 7.685, 8.888], [4.846, 8.746, 6.559], [6.202, 2.205, 7.819], [6.778, 5.261, 7.02], [7.637, 3.891, 15.032], [9.443, 6.507, 7.174], [10.502, 1.46, 10.274], [6.882, 1.789, 12.674], [1.699, 2.822, 8.01], [9.465, 6.393, 8.806], [7.808, 2.2, 5.768], [1.126, 7.666, 11.576], [5.931, 6.124, 10.636], [3.26, 8.761, 6.336], [0.231, 4.068, 9.84], [5.09, 1.649, 5.503], [9.194, 1.832, 6.544], [2.47, 2.112, 10.142], [4.832, 9.49, 12.4], [9.324, 9.931, 8.698], [8.467, 5.115, 10.794], [3.969, 6.852, 9.202], [2.619, 8.9, 7.814], [6.53, 4.688, 8.52], [0.073, 8.879, 11.821], [5.895, 2.925, 12.024], [3.077, 2.262, 8.646], [6.088, 8.315, 7.465], [6.265, 6.781, 6.975], [9.877, 5.46, 10.105], [0.3, 10.718, 13.717], [3.602, 1.123, 5.988], [4.346, 2.82, 12.454], [8.343, 5.433, 6.675], [1.749, 6.509, 8.176], [6.047, 3.825, 14.677], [8.074, 5.432, 15.419], [5.746, 3.326, 8.897], [9.236, 0.914, 9.404], [5.174, 7.444, 10.143], [5.972, 8.356, 9.098], [3.092, 10.142, 5.486], [4.138, 3.494, 8.746], [5.818, 2.756, 19.692], [-0.235, 7.996, 21.395], [-0.186, 9.747, 23.35], [6.22, 9.786, 19.782], [1.18, 9.745, 21.875], [5.37, 6.618, 15.476], [6.159, 8.252, 17.657], [6.429, 2.739, 21.893], [-0.383, 8.029, 19.187], [5.018, 0.994, 21.405], [7.374, 2.692, 18.205], [3.163, 1.318, 18.255], [9.02, 4.49, 22.985], [3.754, 9.491, 19.005], [7.873, 9.743, 23.415], [2.072, 6.031, 18.027], [0.734, 4.518, 17.526], [7.54, 4.488, 21.606], [7.549, 2.644, 16.133], [6.429, 6.24, 21.893], [2.616, 9.744, 23.409], [7.874, 6.243, 23.415], [1.18, 2.744, 21.872], [6.18, 6.213, 19.745], [-0.49, 4.401, 19.292], [3.803, 6.529, 18.955], [8.659, 1.101, 17.815], [6.432, 9.741, 21.888], [8.877, 8.159, 17.482], [0.988, 9.856, 19.697], [5.059, 2.739, 23.365], [5.013, 4.488, 21.407], [1.179, 6.246, 21.874], [2.295, 7.996, 21.591], [5.812, 4.372, 17.572], [7.543, 7.991, 21.601], [9.019, 7.992, 22.985], [4.813, 4.647, 19.27], [8.767, 2.67, 19.754], [5.014, 7.984, 21.406], [7.873, 2.738, 23.418], [9.021, 0.992, 22.984], [5.06, 6.237, 23.366], [2.138, 9.922, 17.828], [-0.237, 4.494, 21.393], [4.808, 0.818, 19.3], [9.718, 8.276, 14.26], [0.733, 0.92, 17.467], [-0.184, 2.745, 23.35], [1.972, 2.752, 17.268], [3.105, 4.143, 18.389], [3.762, 4.493, 22.987], [5.058, 9.741, 23.356], [5.105, 8.029, 19.313], [1.249, 7.985, 17.834], [2.297, 0.993, 21.589], [6.061, 0.94, 17.788], [3.762, 7.992, 22.987], [1.013, 6.146, 19.764], [8.618, 4.217, 17.854], [-0.418, 1.022, 19.308], [2.293, 4.497, 21.591], [-0.185, 6.243, 23.351], [7.6, 9.747, 17.871], [-0.232, 0.999, 21.393], [3.763, 0.992, 22.985], [0.881, 2.714, 19.587], [8.959, 9.716, 19.464], [7.546, 0.991, 21.598], [4.539, 4.783, 15.572], [2.616, 2.744, 23.402], [2.616, 6.246, 23.406], [3.415, 7.796, 14.686], [2.757, 6.027, 16.125], [7.625, 10.069, 15.823], [7.525, 6.215, 17.669], [3.537, 2.919, 15.897], [10.727, 5.12, 14.722], [3.218, 4.828, 11.801], [0.929, 2.633, 15.325], [9.076, 6.285, 19.379], [5.44, 0.976, 15.266], [1.361, 3.238, 12.052], [9.493, 1.318, 15.556], [7.382, 7.869, 14.652], [5.447, 8.987, 13.83], [2.971, 9.687, 16.007], [3.582, 5.19, 13.85], [8.878, 3.309, 14.174], [8.4, 10.09, 12.807], [2.222, 1.619, 13.668]]}, "notes_on_the_results": {"known_limit": "Where our DFT code holds a lanthanide's 4f shell in the core, it uses pslibrary's PAW files with an added f projector. That projector was set by agreement with VASP, so a repeat in VASP isn't wholly independent. "}, "run_times": ["melt and quench of 2 cells with the learned potential PET-MAD, 64 runs (163 atoms): 4,009 to 5,451 s each on 4 vCPUs (AMD EPYC).", "r²SCAN relaxation in our DFT code, 128 runs (163 atoms): 138 to 1,197 s each on 16 vCPUs (AMD EPYC, Intel Xeon).", "HSE06 single point in our DFT code, 4 runs (163 atoms): 580 to 788 s each on 16 vCPUs (AMD EPYC)."]}